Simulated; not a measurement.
{"step": "As–H + H in a bond of the channel → bare As + H₂, in a cell of charge −1", "site": "a dangling bond on As, backed by two Ga and one In", "place": "1.1 Å into the In₀.₅Ga₀.₅As from interface 2, the lower (110) face of In₀.₅Ga₀.₅As under Al₂O₃", "stack": "Al₂O₃ on In₀.₅Ga₀.₅As(110)", "series": ["H that takes the H off one passivated site (at H120, a dangling bond on As, backed by two Ga and one In) in a stack of Al₂O₃ on In₀.₅Ga₀.₅As(110), by that H", "the step X–H + H in a bond of the channel → bare X + H₂, in a cell of charge −1 (X is the site's own atom), at the dangling bonds in a stack of Al₂O₃ on In₀.₅Ga₀.₅As(110)"], "model": "The clean cell has 262 atoms and is 11.8 × 12.5 Å in the plane. It repeats 18 Å of In₀.₅Ga₀.₅As and 12 Å of amorphous Al₂O₃, with no vacuum. The cell is a periodic stack of 18 Å of In₀.₅Ga₀.₅As(110), at its own r²SCAN lattice in the plane, and 12 Å of amorphous Al₂O₃, of about 3.2 g/cm³. The alloy is ordered, with In and Ga in alternate (110) planes, and Ga in the outer ones. The channel's two faces have 8 Ga–O, 4 As–Al, 2 Ga–H and 2 As–H bonds. The film has just enough oxygen to close every shell. The learned potentials NEP89 and PET-MAD melted the film and cooled it over about 110 ps, with restraints that kept the faces' chosen bonds, the layers and a small dipole, and kept it from crystallising. It was chosen from several such quenches for a clean gap and a weak field in the channel, in r²SCAN. r²SCAN made and undid 12 defects in it, to let it settle, and relaxed its atoms and its period. A real interface has many local structures, and this is only one model. Its faces' As was allowed to bond to the film's metal but not to O, which sets a large dipole. Six As and two Ga atoms there are threefold. In HSE06 the film's bands, and probably its defects' levels with them, lie 1.5 eV lower against the channel than on a cation-terminated (001) face, and the barrier for electrons is 1.2 eV in place of 2.8. Measured barriers are nearer the latter.", "method": "Plane-wave PAW DFT in our DFT code, with waves that fade out about a cutoff of 510 eV and end at 561, the one k-point (¼, ¼, ¼) and 0.01 eV of Gaussian smearing. A model of springs sketched routes for this step, with its possible partners and the sides from which they meet. A learned potential followed those, and proposed 4 routes. The meta-GGA r²SCAN took a single point at each one's top, and relaxed the ends of the lowest 2, with all atoms free in a fixed lattice. It ran a climbing-image nudged elastic band of five inner images on 1 of them. The screened hybrid HSE06 then relaxed that route's ends and band again. The values in the double range-separated hybrid HISS are single points on HSE06's structures. A charge's periodic images are removed by this study's own solution of Komsa and Pasquarello's model for layered dielectrics. A band edge is the bulk's in the same functional, lined up by the potential in its layer. Every functional's start, top and end were solved with a search for lower electronic states. This is one step at one site of one model, and another mechanism can be lower. The energies have no vibrations, tunnelling or temperature.", "known_errors": "Against 10 measured activation energies of H₂'s reaction with dangling bonds and of the H's loss, with zero-point terms, HSE06 was 0.35 eV off on average (16% of their size). That missed our marks, but beat predicting no change between like cases. The others' mean misses were: HISS 0.36 eV (17%), r²SCAN 0.39 eV (18%). At the Si and Ge of a channel, its barriers counted from H₂ in the gas were on average 0.33 eV too low (21%), and its energies to free an H atom 0.48 eV too high (18%). Some of the measured barriers count from H₂ dissolved in the oxide, which could move that first error by 0.1 eV (6%) either way. Those are all in Si, SiGe, SiC or SiO₂, and no other material's, passivant's or step's energy was checked. This stack's HSE06 barrier for holes from In₀.₅Ga₀.₅As into amorphous Al₂O₃, as a mean over its interfaces, is 1.04 eV (39%) over one laboratory's measurement. This stack's HSE06 barrier for electrons from the valence edge of In₀.₅Ga₀.₅As into amorphous Al₂O₃, as a mean over its interfaces, is 1.63 eV (48%) under the median of 2 laboratories' measurements. In 162 cases drawn at random, a wider search from another seed found a top over 0.1 eV lower in r²SCAN for 11, by up to 1.05 eV (65% of its barrier). In 124 cases, VASP's r²SCAN barrier on the same structures differed by 0.01 eV on average (0.9%). A site alone was relaxed once from the clean stack's structure, with no search for lower forms. ", "notes": ["In HSE06 H264 starts on As20 alone, and not midway in a bond.", "In r²SCAN another route's start, with the reactants placed otherwise, lies 1.26 eV under this one's, so the barrier from there is that much higher.", "In r²SCAN another route's end, with the products placed otherwise, lies 0.77 eV under this one's, so the barrier from there is that much higher.", "The two paths differ in whether Al127–O196 and Ga8–H264 change, so some of the functionals' spread may come from that."], "conventions": "The reaction energy is the end's less the start's. Each is this route's own local minimum, with the reactants or the products side by side, and their lowest form can lie well under it. Atoms keep their numbers in the clean stack, but for added ones and the site's own H, which follow those, and z runs across the layers. Each near atom is given in one periodic image, so a bond may cross the cell's edge. An IAO charge is an atom's charge in our DFT code's intrinsic atomic orbitals. This thin cell's gap is wider than the bulk's, so it can hold a carrier on atoms that it would leave in a thick layer.", "bonds_in_HSE06": {"broken": ["Ga8–Al253", "As9–H263", "As20–H264", "Al127–O196", "O140–Al152"], "formed": ["Ga8–As20", "Ga8–O170", "H263–H264"]}, "barrier_eV": {"HSE06": 0.54, "HISS": 0.71, "r²SCAN": 0.46}, "reverse_barrier_eV": {"HSE06": 1.53, "HISS": 1.72, "r²SCAN": 1.4}, "reaction_energy_eV": {"HSE06": -1.0, "HISS": -1.01, "r²SCAN": -0.94}, "eV over the neutral dangling bond alone, H₂ in the gas and an electron at the conduction edge of In₀.₅Ga₀.₅As": {"start": {"HSE06": 1.49, "HISS": 1.34}, "top": {"HSE06": 2.03, "HISS": 2.05}, "end": {"HSE06": 0.49, "HISS": 0.33}}, "agreement_of_the_functionals": {"spread_of_the_barrier": "0.25 eV, or 46% of HSE06's barrier", "all_give_the_reaction_energy_one_sign": true}, "paths": {"HSE06": {"distance_along_it_angstrom": [0.0, 1.07, 2.18, 2.98, 3.66, 4.43, 5.05], "uncorrected_energy_eV": [0.0, 0.07, 0.54, -0.51, -0.91, -0.98, -0.99], "lengths_angstrom": {"Ga8–As20": [3.47, 3.21, 2.74, 2.52, 2.46, 2.47, 2.47], "Ga8–O170": [2.9, 2.83, 2.76, 2.83, 2.71, 2.25, 2.22], "Ga8–Al253": [2.75, 2.87, 3.19, 3.5, 3.54, 3.32, 3.3], "Ga8–H264": [1.95, 2.11, 2.4, 2.49, 2.76, 2.86, 2.87], "As9–H263": [1.52, 1.51, 1.66, 2.14, 2.32, 2.37, 2.37], "As20–H264": [1.53, 1.52, 1.67, 2.1, 2.38, 2.45, 2.45], "Al127–O196": [2.15, 2.15, 2.18, 2.19, 2.22, 2.27, 2.65], "O140–Al152": [2.12, 2.35, 2.49, 2.56, 2.64, 2.7, 2.7], "H263–H264": [2.12, 1.63, 1.05, 0.76, 0.75, 0.75, 0.75]}}, "r²SCAN": {"distance_along_it_angstrom": [0.0, 0.73, 1.41, 2.24, 3.07, 3.98, 4.78], "uncorrected_energy_eV": [0.0, 0.04, 0.17, 0.46, -0.45, -0.88, -0.93], "lengths_angstrom": {"Ga8–As20": [3.44, 3.36, 3.15, 2.76, 2.52, 2.46, 2.47], "Ga8–O170": [2.88, 2.83, 2.8, 2.78, 2.83, 2.5, 2.2], "Ga8–Al253": [2.75, 2.78, 2.86, 3.16, 3.48, 3.43, 3.3], "Ga8–H264": [1.9, 1.95, 2.19, 2.42, 2.51, 2.81, 2.87], "As9–H263": [1.52, 1.51, 1.52, 1.65, 2.13, 2.33, 2.36], "As20–H264": [1.55, 1.53, 1.53, 1.66, 2.09, 2.43, 2.47], "O140–Al152": [2.15, 2.3, 2.4, 2.51, 2.58, 2.69, 2.72], "H263–H264": [2.19, 1.91, 1.49, 1.06, 0.76, 0.75, 0.75]}}}, "hydrogen's_vibrations_in_r²SCAN": {"moving_atoms_with_all_others_held": ["H263", "H264"], "harmonic_modes_per_cm": {"start": [459, 515, 589, 665, 1877, 2152], "top": [486, 496, 770, 842, 1039, 1619], "end": [373, 442, 647, 681, 706, 4132]}, "note": "The top's unstable mode needs atoms that are held here, so it isn't among these, and the top's zero-point term keeps a mode too many.", "zero_point_energy_to_add_eV": {"barrier": {"H": -0.062, "D": -0.044}, "reverse_barrier": {"H": -0.107, "D": -0.076}, "reaction_energy": {"H": 0.045, "D": 0.032}}}, "rates": {"about": "Estimates as (kT/h) exp(−barrier/kT), with any zero-point term above, and with no entropy or tunnelling. They are for atoms that already lie as at that end, so the supply of a reactant isn't in them. A barrier under 0.15 eV has none, nor has a path with no top between its ends, or an end that is held or that lies over a dip. The isotope ratio is from the harmonic partition functions of the modes above. An error of 0.1 eV is a factor of 18 at 125 °C, and of 6 at 400 °C.", "forward at 125 °C": {"log10_per_second": {"HSE06": 6.9, "HISS": 4.7, "r²SCAN": 7.9}, "spread_in_decades": 3.2, "rate_over_that_with_D_for_every_moving_H": 1.7}, "forward at 400 °C": {"log10_per_second": {"HSE06": 9.6, "HISS": 8.3, "r²SCAN": 10.2}, "spread_in_decades": 1.9, "rate_over_that_with_D_for_every_moving_H": 1.3}, "reverse at 125 °C": {"log10_per_second": {"HSE06": -5.1, "HISS": -7.5, "r²SCAN": -3.4}, "spread_in_decades": 4.1, "rate_over_that_with_D_for_every_moving_H": 2.9}, "reverse at 400 °C": {"log10_per_second": {"HSE06": 2.5, "HISS": 1.1, "r²SCAN": 3.5}, "spread_in_decades": 2.4, "rate_over_that_with_D_for_every_moving_H": 1.9}}, "electrons_in_HSE06": {"gap of In₀.₅Ga₀.₅As, eV": 0.52, "start": {"iao_charges": {"H263": 0.01, "H264": -0.02, "As9": -0.11, "Ga8": 0.12, "As20": -0.06}, "localised orbitals over the valence edge of In₀.₅Ga₀.₅As": [{"eV": 0.21, "spin": "both", "filling": 1.0, "largest_shares": {"Ga8": 0.24, "As7": 0.17, "As9": 0.08, "O170": 0.05}}]}, "top": {"iao_charges": {"H263": 0.01, "H264": 0.01, "As9": -0.12, "Ga8": 0.16, "As20": -0.1}, "localised orbitals over the valence edge of In₀.₅Ga₀.₅As": [{"eV": 0.53, "spin": "both", "filling": 1.0, "largest_shares": {"Ga8": 0.18, "As7": 0.16, "As9": 0.09, "As20": 0.07}}]}, "end": {"iao_charges": {"H263": 0.01, "H264": -0.02, "As9": -0.25, "Ga8": 0.33, "As20": -0.18}}}, "ends_in_HSE06": {"start": [{"atom": "H263", "bonds_angstrom": {"As9": 1.518}}, {"atom": "H264", "bonds_angstrom": {"As20": 1.529}}, {"atom": "As9", "bonds_angstrom": {"H263": 1.518, "Ga10": 2.516, "In19": 2.618, "Ga8": 2.748}, "bond_angles_degrees": [73.5, 85.2, 85.6, 105.6, 117.1, 129.8]}, {"atom": "Ga8", "bonds_angstrom": {"As7": 2.534, "As9": 2.748, "Al253": 2.75}, "bond_angles_degrees": [103.7, 115.1, 126.2]}, {"atom": "As20", "bonds_angstrom": {"H264": 1.529, "Ga34": 2.465, "In13": 2.631, "In18": 2.648}, "bond_angles_degrees": [93.2, 96.6, 102.5, 110.6, 119.8, 124.4]}], "end": [{"atom": "H263", "bonds_angstrom": {"H264": 0.752}}, {"atom": "H264", "bonds_angstrom": {"H263": 0.752}}, {"atom": "As9", "bonds_angstrom": {"Ga8": 2.449, "Ga10": 2.521, "In19": 2.621}, "bond_angles_degrees": [100.3, 101.5, 108.0]}, {"atom": "Ga8", "bonds_angstrom": {"O170": 2.218, "As9": 2.449, "As20": 2.47, "As7": 2.634}, "bond_angles_degrees": [87.5, 104.2, 104.6, 115.2, 119.6, 125.4]}, {"atom": "As20", "bonds_angstrom": {"Ga8": 2.47, "Ga34": 2.518, "In18": 2.63, "In13": 2.643}, "bond_angles_degrees": [103.4, 104.7, 106.8, 112.4, 112.4, 116.4]}]}, "near_atoms_in_HSE06_angstrom": {"start": {"H264": [0.47, 1.33, -0.59], "H263": [-0.61, -0.49, -0.59], "As20": [1.3, 1.28, 0.7], "Ga8": [-0.47, 1.67, -2.27], "As9": [-1.58, -0.79, -1.72], "Ga34": [-0.44, 1.22, 2.44], "In13": [2.63, -0.92, 0.11], "As31": [-1.8, -0.86, 2.28], "As22": [0.99, -2.97, 0.2], "In19": [-3.4, -0.88, 0.16], "Ga10": [-0.53, -3.07, -1.76], "O170": [1.19, -0.3, -3.62], "Ga36": [-0.4, -2.93, 2.25], "In18": [2.71, 3.42, 0.06], "As7": [-2.02, 3.64, -1.98], "Al152": [0.94, -1.81, -4.39], "O121": [0.65, -3.32, -3.41], "Al253": [1.15, 1.18, -4.44], "O119": [-1.93, 1.43, -4.47], "O133": [-0.89, -1.65, -4.87], "O181": [0.49, 2.91, -4.57], "Al143": [-1.96, -0.25, -5.03], "Al221": [-3.08, 2.8, -4.01], "As12": [-2.1, -4.86, -2.2], "O228": [-3.63, -0.74, -4.52], "O151": [0.09, 0.81, -5.86], "Al156": [-0.94, 2.43, -5.64], "O140": [0.9, -2.7, -6.31], "O196": [-4.96, -1.59, -6.53], "Al127": [-3.92, 0.02, -7.5]}, "top, those over 0.1 Å from the start": {"H264": [0.0, 0.0, 0.0], "H263": [-0.69, -0.56, -0.56], "As20": [1.08, 1.17, 0.5], "Ga8": [-0.37, 1.56, -1.79], "As9": [-1.7, -0.82, -1.86], "O170": [1.03, -0.11, -3.48], "In18": [2.6, 3.36, -0.03], "Al152": [0.9, -1.68, -4.18], "Al253": [1.2, 1.2, -4.54], "O181": [0.51, 2.88, -4.45], "O140": [0.89, -2.77, -6.41]}, "end, those over 0.1 Å from the start": {"H264": [-0.13, -0.96, 0.53], "H263": [-0.61, -1.02, -0.05], "As20": [1.09, 1.15, 0.24], "Ga8": [-0.46, 0.87, -1.66], "As9": [-1.93, -1.05, -2.02], "Ga34": [-0.39, 1.13, 2.28], "As31": [-1.8, -0.95, 2.31], "As22": [1.05, -3.11, 0.24], "Ga10": [-0.58, -3.15, -1.64], "O170": [0.81, 0.08, -3.29], "Ga36": [-0.38, -3.04, 2.28], "In18": [2.66, 3.24, -0.04], "As7": [-1.61, 3.23, -1.93], "Al152": [0.81, -1.58, -4.01], "O121": [0.66, -3.23, -3.3], "Al253": [1.17, 1.27, -4.5], "O133": [-0.8, -1.57, -4.89], "O181": [0.49, 2.92, -4.43], "Al221": [-2.95, 2.72, -3.92], "As12": [-2.05, -5.05, -2.16], "O228": [-3.7, -0.71, -4.66], "O151": [0.22, 0.9, -5.91], "O140": [0.85, -2.79, -6.43], "O196": [-5.06, -1.84, -6.53], "Al127": [-3.74, 0.23, -7.55]}}, "run_times": ["r²SCAN relaxation in our DFT code (262 atoms): 150 s on 16 vCPUs (AMD EPYC).", "r²SCAN single point with a search for lower states in our DFT code, 5 runs (261 to 263 atoms): 126 to 356 s each on 32 vCPUs (AMD EPYC, Intel Xeon).", "sketches of the reaction's routes from a model of springs: 6 s on 2 vCPUs (AMD EPYC).", "searches for saddles and their ends with a learned potential, and not DFT (263 atoms): 40 s on one shared H100.", "r²SCAN single point in our DFT code, 4 runs (263 atoms): 81 to 188 s each on 16 vCPUs (AMD EPYC, AMD EPYC 9755, Intel Xeon).", "r²SCAN relaxation of a reaction's end in our DFT code, 4 runs (263 atoms): 271 to 1,241 s each on 16 vCPUs (AMD EPYC, Intel Xeon).", "r²SCAN elastic band in our DFT code (263 atoms): 923 s on 32 vCPUs (Intel Xeon).", "r²SCAN relaxation of a reaction's end in our DFT code (261 atoms): 496 s on 32 vCPUs (Intel Xeon).", "HSE06 relaxation in our DFT code (262 atoms): 30 s on one H200.", "HSE06 single point with a search for lower states in our DFT code (262 atoms): 59 s on one H200.", "HSE06 relaxation of a reaction's end in our DFT code (263 atoms): 481 s on 32 vCPUs (Intel Xeon).", "HSE06 relaxation of a reaction's end in our DFT code, 2 runs (261 to 263 atoms): 32 to 33 s each on one H100.", "HSE06 elastic band in our DFT code (263 atoms): 190 s on one H100.", "HSE06 single point with a search for lower states in our DFT code, 4 runs (261 to 263 atoms): 55 to 58 s each on one H100.", "HISS single point with a search for lower states in our DFT code, 5 runs (261 to 263 atoms): 71 to 85 s each on one H100.", "r²SCAN displacements of hydrogen in our DFT code, 3 runs (263 atoms): 630 to 744 s each on 16 vCPUs (AMD EPYC, Intel Xeon)."]}